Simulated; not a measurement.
{"step": "CH3CHCH3* → CH3CCH3* + H*", "face": "Al₃Ti(110)", "about": "Part of a network of reactions for the thermal atomic layer deposition of Al3Ti on itself. The slab was cut from the crystal at rev-vdW-DF2's lattice (a = 3.833, c = 8.610 Å), and is 8.1 Å thick, with its lowest 57% of atoms held and Al outermost. In rev-vdW-DF2 it had the lowest surface energy of 23 endings of 9 low-index faces that aren't polar, each in its smallest cell, at chemical potentials midway between those of the film's equilibria with its two neighbouring solids. In rev-vdW-DF2's tests of this slab with Cl, CO and an adatom, a finer k-mesh than the energies' moved an energy of adsorption by up to 0.03 eV (1.9%), a wider cell (where the site was the same) by 0.007 eV (0.5%), and more held layers by 0.07 eV (4.5%), where the percentages are of those energies' mean size.", "method": "Plane-wave PAW DFT in our DFT code. rev-vdW-DF2 made the structures and vibrations, from starts that learned potentials proposed, and r²SCAN+rVV10, optB88-vdW and RPBE are single points on those structures. optB88-vdW is close kin to rev-vdW-DF2, so their agreement shows little, and RPBE has no dispersion, so it binds large fragments too weakly. A star marks what is adsorbed. Each fragment is alone in its cell on a clean face, where a film that grows is crowded and rough. Energies are electronic, with no zero-point energy unless they say so. The slab is Al66Ti18, with its lowest 48 atoms held, in a cell of 1.40 nm² by 25 Å, with a dipole correction. Its k-mesh is 2×2 shifted for structures and 3×3 shifted for energies, which are extrapolated from a Gaussian smearing of 0.2 eV. Each energy had a search for lower electronic states. rev-vdW-DF2's also tested for a magnet, and the other methods have spin only where it found one. Wavenumbers are with the slab held still, so by the reduced mass the stretch of a bond to one of its atoms is too low, by up to about half where that atom is much the lighter. Reactants and products are each at their lowest found, and apart, from runs that aren't among those timed here. Atoms count as bonded within 1.22 times the sum of their covalent radii plus 0.1 Å, and hollows of different stacking aren't told apart.", "search": "The learned potential PET-MAD began 18 scans and 40 guesses with the bonds half made, and refined the lowest, which it also tried at 24 other places. Another learned potential climbed from 32 copies of the lowest tops. DFT tried 4 of the lowest paths, and a lower one may exist. Moves between sites and conformers are taken to be faster than the step. One calculator jumped between all these structures, which is the likely cause of any warning on its trajectory's energy.", "known_errors": ["Against 15 barriers of small molecules on Ru, Rh, Ir and NiAl, derived from measurements (three are those of functionals that match molecular beams, one of them RPBE), the mean absolute error was 0.41 eV (46% of the mean size) in rev-vdW-DF2, 0.50 (55%) in r²SCAN+rVV10, 0.35 (39%) in optB88-vdW and 0.16 (18%) in RPBE. On average rev-vdW-DF2 put the 7 from the gas 0.56 eV (77%) too low, the 5 splittings on the surface 0.29 eV (31%) too low and the 3 recombinations 0.28 eV (22%) too high. In rev-vdW-DF2, 29 differences between them of over 0.2 eV (0.87 on average) were 58% off, and 86% had the right sign. So rev-vdW-DF2 missed our pass mark (0.2 eV and 25%, with differences under 50% off and 85% right in sign). RPBE met it. Trends between faces are barely tested. No measured case had a halogen, a precursor or a large ligand, or was on Mo or a silicide.", "A random 162 steps were searched again on PET-MAD alone, about three times as hard and from another seed. In rev-vdW-DF2 its top was over 0.1 eV lower (about 14% of a typical barrier) in 24, and that much higher in 11. Only 10 of the lower ones were converged saddles that lead to the products, and those were at most 0.5 eV lower.", "As a test of the program alone, VASP made r²SCAN+rVV10 single points on the same structures for 1099 steps of smaller fragments without spin. Its barriers differed from our DFT code's by a mean 0.004 eV (0.6% of their mean size), and by at most 0.03."], "outcome": "The top is a saddle that was converged on DFT's forces, with a negative curvature along its mode. DFT relaxations from its two sides gave the structures before and after it. Those could stop at 0.05 eV/Å, so either may be a shelf and no true minimum.", "top_above_the_reactants_eV": {"rev-vdW-DF2": 1.4, "r²SCAN+rVV10": 1.44, "optB88-vdW": 1.49, "RPBE": 1.76, "range": "0.36 eV, 24% of their mean size (0.09 eV without RPBE)"}, "reaction_energy_eV": {"rev-vdW-DF2": 0.44, "r²SCAN+rVV10": 0.47, "optB88-vdW": 0.44, "RPBE": 0.68, "range": "0.24 eV, 47% of their mean size (0.03 eV without RPBE)", "signs": "agree"}, "rates": {"about": "By transition-state theory, at kT/h over the highest in free energy of the top and the two sides, with no tunnelling, diffusion or count of equivalent paths. Where two fragments meet, a constant is per site, and is to be multiplied by both coverages. The adsorbate's atoms vibrate harmonically on a rigid slab, with imaginary modes and those under 50 cm⁻¹ raised to that, which understates the entropy of what is loosely bound.", "°C": [200, 300, 400], "forward": {"rev-vdW-DF2_zero_point_change_to_the_top_eV": -0.2, "rev-vdW-DF2_prefactor_over_the_top_at_300_°C_per_s": "2.1e+12", "log10_rate_constant_per_s": {"rev-vdW-DF2": [-0.5, 1.8, 3.5], "r²SCAN+rVV10": [-0.9, 1.4, 3.1], "optB88-vdW": [-1.4, 1.0, 2.8], "RPBE": [-4.3, -1.4, 0.7], "range": [3.8, 3.2, 2.8], "range_without_RPBE": [0.9, 0.8, 0.7]}}, "backward": {"rev-vdW-DF2_zero_point_change_to_the_top_eV": -0.06, "rev-vdW-DF2_prefactor_over_the_top_at_300_°C_per_s": "1.2e+13", "log10_rate_constant_per_s": {"rev-vdW-DF2": [3.5, 5.2, 6.4], "r²SCAN+rVV10": [3.4, 5.1, 6.4], "optB88-vdW": [2.6, 4.4, 5.8], "RPBE": [2.2, 4.1, 5.5], "range": [1.3, 1.1, 0.9], "range_without_RPBE": [0.9, 0.8, 0.6]}}}, "in_rev-vdW-DF2": {"apart": {"CH3CHCH3*": "C to 1 Al", "CH3CCH3*": "C to 2 Al", "H*": "H to 2 Al and 1 Ti"}, "along_the_path": {"before": {"eV_against_the_top_on_the_structures_mesh": -1.44, "parting_C5–H6_Å": 1.11, "bonded": "C to 1 Al"}, "top": {"eV_against_the_top_on_the_structures_mesh": 0.0, "parting_C5–H6_Å": 1.89, "bonded": "C to 1 Al; H to 1 Al and 1 Ti"}, "after": {"eV_against_the_top_on_the_structures_mesh": -1.03, "parting_C5–H6_Å": 3.38, "bonded": "C to 2 Al; H to 2 Al and 1 Ti"}}, "at_the_top": {"bonds_to_the_slab_Å": {"C5–Al(s)": [2.0], "H6–Ti(s)": [1.86], "H6–Al(s)": [1.94]}, "own_bonds_Å": {"C1–C5": 1.53, "C5–C7": 1.53}, "bader_charge_e": -1.61, "bader_charges_e": {"C1": 0.01, "C5": -0.91, "C7": -0.03}, "work_function_eV": {"clean": 4.3, "with_it": 4.04}, "d_band_centre_of_the_bonded_atoms_when_clean_eV": 1.23, "largest_move_of_a_slab_atom_Å": 0.17, "wavenumbers_cm-1": "581i 76 110 145 193 218 248 279 442 494 511 868 931 951 995 1059 1115 1335 1363 1373 1383 1413 1418 1472 2754 2824 2883 2909 2928 2967", "structure_Å": "C1 0.00 0.00 2.20; H2 0.52 0.95 2.48; H3 -0.26 -0.50 3.16; H4 -0.94 0.27 1.71; C5 0.89 -0.91 1.36; H6 1.76 0.58 0.60; C7 2.04 -1.34 2.28; H8 1.64 -1.72 3.23; H9 2.69 -2.19 1.93; H10 2.73 -0.50 2.51; Al(s) -0.14 -2.12 0.15; Ti(s) 1.27 0.09 -1.13; Al(s) 2.59 2.23 0.01"}}, "run_times": ["a search for a fragment's poses with the learned potential PET-MAD (94 atoms): 673 s on 16 vCPUs (Intel Xeon).", "a search for a step's saddles with the learned potential PET-MAD (94 atoms): 686 s on 16 vCPUs (AMD EPYC).", "rev-vdW-DF2 search for a saddle and its ends in our DFT code, with the learned potential PET-MAD choosing the steps, 2 runs (94 atoms): 637 to 859 s each on 16 vCPUs (AMD EPYC).", "rev-vdW-DF2 relaxation of a slab in our DFT code (84 atoms): 22 s on 16 vCPUs (AMD EPYC).", "rev-vdW-DF2 single point on a slab in our DFT code, with a search for lower electronic states, 3 runs (84 to 94 atoms): 16 to 791 s each on 16 vCPUs (AMD EPYC, Intel Xeon).", "r²SCAN+rVV10 single point on a slab in our DFT code, with a search for lower electronic states, 2 runs (84 to 94 atoms): 87 to 100 s each on 16 vCPUs (AMD EPYC).", "optB88-vdW single point on a slab in our DFT code, with a search for lower electronic states, 2 runs (84 to 94 atoms): 23 to 38 s each on 16 vCPUs (AMD EPYC).", "RPBE single point on a slab in our DFT code, with a search for lower electronic states, 2 runs (84 to 94 atoms): 21 to 24 s each on 16 vCPUs (AMD EPYC).", "searches for saddles and their ends with a learned potential, and not DFT (94 atoms): 19 s on one shared H100.", "rev-vdW-DF2 force constants of an adsorbate by finite differences in our DFT code, 2 runs (94 atoms): 710 to 1,322 s each on 16 vCPUs (Intel Xeon)."]}